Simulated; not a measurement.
{"formula": "ErSCl", "space_group": "Pmmn", "property": "relaxed structure and formation energy", "method": {"name": "r²SCAN+rVV10", "program": "our DFT code", "known_error": "On layered crystals in our tests, it missed measured formation enthalpies by 0.08 eV per atom and volumes by 1.9% on average. Its competing phases and elements may have used one too. Put on one zero, their energies agreed within 0.13 meV per atom in nine of ten, but about one magnetic run in fifty ended in another state."}, "notes": ["A learned potential took the relaxation's first steps, and DFT finished it. No distortion of lower symmetry was looked for, except any that an order of spins or orbitals brings, so the crystal may be unstable against one.", "The hull is built from a list of measured and predicted phases of these elements, in the same method. Most of those were relaxed by a learned potential and then loosely by DFT, which in a few left the potential's cell as it was.", "Er is calculated as trivalent, with its 4f electrons held in the core, so their moment and levels are left out. Its PAW file is pslibrary's, regenerated with an added f projector that was set by agreement with VASP.", "The gap in r²SCAN+rVV10 is usually too narrow, but the 4f levels that are left out, above all Pr's and Tb's, can really lie inside a wide gap, and make the real one narrower still."], "structure": {"origin_choice": 2, "cell": {"a": 3.926, "b": 5.295, "c": 7.424}, "sites": [["Er", "2a", 0.25, 0.25, 0.153], ["S", "2b", 0.25, 0.75, 0.099], ["Cl", "2b", 0.25, 0.75, 0.6121]], "relaxed_in": "r²SCAN+rVV10", "before_relaxation": {"source": "a calculated one from the Materials Project", "space_group": "Pmmn", "origin_choice": 2, "cell": {"a": 3.937, "b": 5.309, "c": 7.84}, "sites": [["Er", "2a", 0.25, 0.25, 0.1451], ["S", "2b", 0.25, 0.75, 0.0937], ["Cl", "2b", 0.25, 0.75, 0.6324]]}}, "values": {"formation_energy_eV_per_atom": -2.543, "energy_above_hull_meV_per_atom": 0, "band_gap_eV": 3.23, "gap_is_direct": true, "least_direct_gap_eV": 3.23, "density_g_per_cm3": 5.05, "volume_Å3_per_atom": 25.73, "magnetic_order_without_4f_moments": "none", "dimensions_of_bonding": 2, "is_polar": false, "nearest_neighbours_Å": {"Er–Cl": 2.63, "Er–S": 2.68}, "neighbours": {"Er": "2 Cl at 2.63 Å and 4 S (2 at 2.68 and 2 at 2.71 Å) [ErCl₂S₄ octahedron, angles 84 to 97°]", "S": "4 Er (2 at 2.68 and 2 at 2.71 Å)", "Cl": "2 Er at 2.63 Å (97° apart)"}, "shortest_distances_of_other_pairs_Å": {"Er–Er": 3.93}, "lowest_mixture_of_other_formulas": [{"formula": "Er3S2Cl5", "space_group": "Pnma", "share_of_atoms": 0.667, "formation_energy_eV_per_atom": -2.602, "structure_is_by_analogy": true}, {"formula": "Er2S3", "space_group": "Pnma", "share_of_atoms": 0.333, "formation_energy_eV_per_atom": -2.415, "structure_is_from": "the Materials Project"}], "energy_above_that_mixture_meV_per_atom": -4}, "notes_on_the_results": {"notes": ["The strongest bonds, judged by their lengths, form layers, and the shortest contact between those is Cl–Cl at 3.69 Å.", "The formation energy is relative to hcp Er (with weak ferromagnetic 5d moments in r²SCAN+rVV10; another order or stacking of that metal may lie slightly lower), orthorhombic S₈ and Cl₂ molecules.", "Another structure of this formula, one built by analogy with a form of DySCl, in space group P2_1/c, is level with the crystal, and its volume is about 9% smaller.", "Formation energies here have false steps from one lanthanide to the next. The energy above the hull mostly cancels these steps. These calculations overstate the lanthanides' contraction. In our r²SCAN tests against measured cells, insulators' volumes were typically 2% too large with Pr or Nd and 1 to 2% too small with Dy to Tm, against 0.5% too large with Y, La or Lu.", "No moments survive from a start with parallel spins.", "The band gap is direct, at Γ. The valence bands are as high at the zone-boundary point k = (0, 0, 0.5), to within 0.01 eV. Here k is in the reciprocal axes of the conventional cell."]}, "run_times": {"relaxation_and_ground_state": ["The learned potential PET-OMat, first guess at the structure, which DFT may not use (6 atoms): 8 s on 4 vCPUs (Intel Xeon).", "Our DFT code, r²SCAN+rVV10 single point (6 atoms, 48 k-points, spin-polarised): 8 s on 4 vCPUs (AMD EPYC).", "Our DFT code, r²SCAN+rVV10 relaxation, 2 runs (6 atoms): 6 s (72 k-points, 2 steps) and 11 s (48 k-points, 8 steps) on 4 vCPUs (AMD EPYC).", "Our DFT code, r²SCAN+rVV10 relaxation (6 atoms, 240 k-points, 2 steps): 7 s on 16 vCPUs (AMD EPYC).", "Our DFT code, r²SCAN+rVV10 single point with band energies, 2 runs (6 atoms, 72 k-points): 7 s (bands at 8 k-points) and 10 s (bands at 91 k-points) on 4 vCPUs (AMD EPYC).", "Together these used 5.2 vCPU-minutes."]}}